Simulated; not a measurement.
{"formula": "Ni7As", "space_group": "Fm-3m", "property": "relaxed structure and formation energy", "method": {"name": "r²SCAN", "program": "dft", "known_error": "On magnetic metals in our tests, it missed measured formation enthalpies by 0.08 eV per atom and volumes by 2% on average. Its competing phases and elements may have used any of our builds. Put on one zero, their energies agreed within 0.13 meV per atom in nine of ten, but about one magnetic run in fifty ended in another state."}, "notes": ["A learned potential took the relaxation's first steps, and DFT finished it. No distortion of lower symmetry was looked for, except any that an order of spins or orbitals brings, so the crystal may be unstable against one.", "The hull is built from a list of measured and predicted phases of these elements, in the same method. Most of those were relaxed by a learned potential and then loosely by DFT, which in a few left the potential's cell as it was.", "In our tests the cohesive energies of 22 transition metals missed by 0.4 eV per atom on average, and a compound carries its elements' errors in proportion.", "The states at the Fermi level are averaged over about 0.1 eV.", "A label such as Ni1 counts that element's sites, in the structure's order.", "The formation energy is relative to ferromagnetic fcc Ni and black As (not its usual form).", "Our list of phases has no other structure of this formula, so none was compared.", "r²SCAN can give a metal moments that are too large, or that the real one lacks, and can choose the wrong order."], "structure": {"cell": {"a": 7.033}, "sites": [["Ni", "4a", 0, 0, 0], ["Ni", "24d", 0, 0.25, 0.25], ["As", "4b", 0.5, 0.5, 0.5]], "relaxed_in": "r²SCAN", "before_relaxation": {"source": "a calculated one from the Alexandria database", "space_group": "Fm-3m", "cell": {"a": 7.101}, "sites": [["Ni", "4a", 0, 0, 0], ["Ni", "24d", 0, 0.25, 0.25], ["As", "4b", 0.5, 0.5, 0.5]]}}, "values": {"formation_energy_eV_per_atom": -0.053, "energy_above_hull_meV_per_atom": 42, "cohesive_energy_eV_per_atom": 4.48, "band_gap_eV": 0.0, "states_at_fermi_level_per_eV_per_atom": 0.89, "unenhanced_sommerfeld_coefficient_mJ_per_K2_per_mol_of_atoms": 2.11, "density_g_per_cm3": 9.27, "volume_Å3_per_atom": 10.87, "magnetic_order": "ferromagnetic", "kind_of_order_is_decided_in_this_method": true, "net_moment_μB_per_formula_unit": 3.91, "dimensions_of_bonding": 3, "is_polar": false, "nearest_neighbours_Å": {"Ni–As": 2.49, "Ni–Ni": 2.49}, "neighbours": {"Ni1": "12 Ni at 2.49 Å [cuboctahedron]", "Ni2": "10 Ni at 2.49 Å and 2 As at 2.49 Å", "As": "12 Ni at 2.49 Å [AsNi₁₂ cuboctahedron]"}, "lowest_mixture_of_other_formulas": [{"formula": "Ni", "share_of_atoms": 0.575}, {"formula": "Ni12As5", "space_group": "I4/m", "share_of_atoms": 0.425, "formation_energy_eV_per_atom": -0.224, "structure_is_by_analogy": true}], "energy_above_that_mixture_meV_per_atom": 42}, "notes_on_the_results": {"notes": ["The relaxed crystal is itself among the listed phases, one from Alexandria."]}, "run_times": {"relaxation_and_ground_state": ["The learned potential PET-OMat, first guess at the structure, which DFT may not use (8 atoms): 19 s on 4 vCPUs (AMD EPYC).", "r²SCAN single point, 12 runs: from 4 s (8 atoms, 5×5×5 k-mesh, spin-polarised) to 34 s (16 atoms, 216 k-points, spin-polarised, light settings) on 4 vCPUs (AMD EPYC), summing to 1.9 min.", "r²SCAN single point, 4 runs (16 atoms, spin-polarised): from 9 s (256 k-points, light settings) to 21 s (500 k-points) on 16 vCPUs (AMD EPYC), summing to 59 s.", "r²SCAN relaxation (8 atoms, 432 k-points, spin-polarised, 5 steps): 8 s on 4 vCPUs (AMD EPYC).", "r²SCAN relaxation (16 atoms, 256 k-points, spin-polarised, 5 steps): 18 s on 16 vCPUs (AMD EPYC).", "r²SCAN single point with band energies (8 atoms, 1,024 k-points, bands at 96 k-points, spin-polarised): 18 s on 4 vCPUs (AMD EPYC).", "Together these used 31 vCPU-minutes."]}}